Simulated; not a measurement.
{"formula": "LiSn(PO4)(OH)", "space_group": "P-1", "property": "spin–orbit splittings at the band edges", "method": {"name": "r²SCAN with spin–orbit coupling", "program": "dft", "known_error": "In our tests on 11 semiconductors with no atom heavier than tellurium, r²SCAN's split-off energies were typically 5% under the measured ones (in Carrier and Wei, arXiv:cond-mat/0403409), while its gaps are usually too narrow, and its spin splittings have had only one test against measurement (Sakano et al., arXiv:1205.3005)."}, "notes": ["The bands, and so the gap, were made self-consistent with spin–orbit coupling, with no atom moved.", "The crystal has an inversion, which with time reversal keeps every level twofold, so no band's spins are split.", "Coordinates of k are in the reciprocal axes of the conventional cell.", "The remaining notes are on the crystal's structure and ground state.", "The gap in r²SCAN is typically 20 to 30% too narrow, by our tests."], "structure": {"cell": {"a": 5.076, "b": 5.792, "c": 8.192, "alpha": 109.54, "beta": 104, "gamma": 96.96}, "sites": [["Li", "2i", 0.0958, 0.4472, 0.8437], ["Sn", "1a", 0, 0, 0], ["Sn", "1h", 0.5, 0.5, 0.5], ["H", "2i", 0.0791, 0.7514, 0.711], ["P", "2i", 0.445, 0.1442, 0.7906], ["O", "2i", 0.0614, 0.299, 0.234], ["O", "2i", 0.2284, 0.7835, 0.1229], ["O", "2i", 0.3243, 0.1909, 0.9555], ["O", "2i", 0.3501, 0.8708, 0.6623], ["O", "2i", 0.3499, 0.3279, 0.7057]], "relaxed_in": "r²SCAN", "starting_structure": "a calculated one from the Materials Project"}, "values": {"r²SCAN_gap_without_the_coupling_eV": 3.11, "r²SCAN_gap_with_the_coupling_eV": 3.1, "valence_top_at": "near k = (0.06, −0.51, 0.48)", "conduction_bottom_at": "zone-boundary point k = (0, 0, 0.5)", "valence_spin_splitting_meV": 0, "valence_spin_splitting_coefficient_α_eV_Å": 0, "conduction_spin_splitting_meV": 0, "conduction_spin_splitting_coefficient_α_eV_Å": 0}, "ground_state": {"method": "r²SCAN", "program": "dft", "energy_above_hull_meV_per_atom": 72, "magnetic_order": "none"}, "notes_on_the_results": {"notes": ["Without the coupling, neither edge is a threefold level that lies clear of the other bands, so no split-off energy is given."]}, "run_times": {"this_property": ["r²SCAN+SOC single point with band energies (18 atoms, 48 k-points, with a search for the band edges over many further k-points): 13 s on 16 vCPUs (Intel Xeon)."]}}